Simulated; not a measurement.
{"formula": "Ba6Ni5O15", "space_group": "R32", "property": "surface energy and band edges", "of": {"face": "(1 0 -1 1)", "terminations": ["BaO, with Ni at 0.30 Å beneath it as cut", "O, with O at 0.77 Å and BaNi at 0.98 Å beneath it as cut"]}, "method": {"name": "r²SCAN+U (U = 2.4 eV on Ni) on a slab", "program": "dft", "known_error": "We haven't tested such a face's values against measurement."}, "notes": ["The slab was started in the crystal's magnetic order, and no other was tried at the face.", "The surface stress is rough: in our test on one face of a metal, it went from 0.8 to 1.9 N/m with the mesh and the thickness.", "The moments are sizes, for each element's outermost atoms, however deep those lie. Each is within a sphere whose radius is about 0.4 of its atom's shortest bond, so a change in that bond at the face changes the value by that alone.", "The cut breaks 21.6 Ba–O (2.57 to 3.19 Å) and 5.9 Ni–O (1.83 to 2.16 Å) bonds per nm², for the two new faces together.", "The slab's two sides differ, so its energy and stress are their means, and any pair of numbers is in the order of the terminations.", "With a U, the d or f electrons at a face may have several states, and no other was sought.", "The slab is bare and stoichiometric. A learned potential (PET-OMat) chose its cut and starting positions, from which r²SCAN+U relaxed it, with its middle held. A reconstruction may have been missed.", "The remaining notes are on the crystal's structure and ground state.", "In our tests on oxides of divalent Mn or Ni, the gap in r²SCAN with a U was mostly too narrow, by up to 1.8 eV.", "r²SCAN+U can choose the wrong magnetic order, or give one to a crystal that really has none."], "caution": "Some of these results are doubtful; see the notes after them.", "structure": {"cell": {"a": 9.937, "c": 12.726}, "sites": [["Ba", "9d", 0.6487, 0, 0], ["Ba", "9e", 0.3356, 0, 0.5], ["Ni", "3a", 0, 0, 0], ["Ni", "6c", 0, 0, 0.2099], ["Ni", "6c", 0, 0, 0.4049], ["O", "9e", 0.8564, 0, 0.5], ["O", "18f", 0.0076, 0.1499, 0.6865], ["O", "18f", 0.014, 0.8596, 0.1239]], "relaxed_in": "r²SCAN+U (U = 2.4 eV on Ni)", "starting_structure": "a calculated one from the Materials Project", "slab": {"atoms": 52, "thickness_A": 14.3, "surface_cell": {"a": 7.13, "b": 7.13, "gamma": 91.7}}}, "values": {"mean_surface_energy_J_per_m2": 1.01, "ionisation_energy_eV": null, "electron_affinity_eV": null, "highest_filled_level_of_the_slab_below_the_vacuum_eV": [3.94, 4.39], "mean_tensile_surface_stress_averaged_over_directions_N_per_m": 0.6, "outer_atoms_move_out_from_slab_middle_A": [{"Ba": -0.14, "O": -0.02}, {"O": -1.46}], "moment_within_spheres_of_topmost_atoms_μB": [{"Ni": 0.02}, {"Ni": 0.91}], "their_moment_within_spheres_in_the_crystal_μB": [{"Ni": 0.03}, {"Ni": 1.69}]}, "ground_state": {"method": "r²SCAN+U", "program": "dft", "energy_above_hull_meV_per_atom": 0, "magnetic_order": "ferromagnetic", "kind_of_order_is_decided_in_this_method": false}, "notes_on_the_results": {"notes": ["Relaxing moves O atoms by up to 1.7 Å, so the values are of a face that has rearranged, and may no longer end as it was cut.", "A thicker slab gave no result, so no band edges are given, and its other values are from one thin slab alone. A run needed more time or memory than it was given.", "Another cut of this face gives 0.9 J/m², as the mean of its two sides.", "The remaining notes are on the crystal's structure and ground state.", "The magnetic order is undecided, since the lowest states are too close to rank with confidence. The spins lie 7.1 Å or more apart and hardly couple, so they would be paramagnetic at all but the lowest temperatures."]}, "run_times": {"this_property": ["The learned potential PET-OMat, first guess at the structure, which DFT may not use (26 atoms): 12 s on 4 vCPUs (AMD EPYC).", "The learned potential PET-OMat, screening and relaxations of candidate slabs, 4 runs: from 63 s (at most 96 atoms, 1 face) to 5.1 min (at most 200 atoms, 7 faces) on 16 vCPUs, summing to 10 min.", "r²SCAN+U single point, 5 runs (spin-polarised, cell with vacuum): from 16 min (130 atoms, 6 k-points) to 43 min (130 atoms, 12 k-points) on 32 vCPUs (AMD EPYC), summing to 2.3 h.", "r²SCAN+U single point, 2 runs (26 atoms, spin-polarised): 3.1 min (36 k-points) and 3.6 min (30 k-points) on 4 vCPUs (Intel Xeon).", "r²SCAN+U single point, 14 runs (spin-polarised): from 77 s (26 atoms, 80 k-points) to 34 min (78 atoms, 16 k-points, cell with vacuum) on 16 vCPUs (AMD EPYC), summing to 2.1 h.", "r²SCAN+U relaxation in a fixed cell, 5 runs (spin-polarised, cell with vacuum): from 13 min (52 atoms, 9 k-points, 9 steps) to 81 min (78 atoms, 12 k-points, 9 steps) on 16 vCPUs (AMD EPYC), summing to 3.7 h.", "r²SCAN+U relaxation in a fixed cell, 4 runs (spin-polarised, cell with vacuum): from 28 min (78 atoms, 16 k-points, 5 steps) to 82 min (52 atoms, 9 k-points, 10 steps) on 32 vCPUs (AMD EPYC), summing to 4.1 h.", "r²SCAN+U single point with band energies, 4 runs (spin-polarised, cell with vacuum): from 10 min (78 atoms, 12 k-points, bands at 14 k-points) to 73 min (130 atoms, 12 k-points, bands at 17 k-points) on 32 vCPUs, summing to 1.9 h.", "r²SCAN+U single point with band energies (26 atoms, 3×3×3 k-mesh, bands at 1 k-point, spin-polarised): 39 s on 4 vCPUs (AMD EPYC).", "HSE06 single point with band energies (26 atoms, 3×3×3 k-mesh, bands at 4 k-points, spin-polarised): 6.5 min on 16 vCPUs (Intel Xeon).", "HSE06 single point (78 atoms, 6 k-points, spin-polarised, cell with vacuum): 2.3 h on 32 vCPUs (AMD EPYC).", "HSE06 single point (52 atoms, 9 k-points, spin-polarised, cell with vacuum): 3.4 h on 16 vCPUs (AMD EPYC).", "r²SCAN+U single point, with its SCF unconverged, 3 runs (spin-polarised, cell with vacuum): from 15 min (52 atoms, 16 k-points) to 31 min (78 atoms, 9 k-points) on 16 vCPUs (AMD EPYC), summing to 74 min.", "r²SCAN+U relaxation in a fixed cell, with its SCF unconverged, 3 runs (spin-polarised, cell with vacuum): from 6.3 min (52 atoms, 9 k-points) to 47 min (78 atoms, 16 k-points) on 16 vCPUs (AMD EPYC), summing to 65 min.", "r²SCAN+U relaxation in a fixed cell, with its SCF unconverged (78 atoms, 16 k-points, spin-polarised, cell with vacuum, 4 steps): 2.5 h on 32 vCPUs (AMD EPYC).", "r²SCAN+U relaxation in a fixed cell, out of memory (78 atoms, 16 k-points, spin-polarised, cell with vacuum): 13 s on 32 vCPUs (AMD EPYC).", "HSE06 single point, unfinished, 2 runs (52 atoms, 6 k-points, spin-polarised, cell with vacuum): 8.3 h each on 16 vCPUs (AMD EPYC).", "Together these used 877 vCPU-hours.", "These runs were for 5 cuts of its faces together."]}}